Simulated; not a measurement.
{"material": "amorphous B₅₉H₂₇N₁₄ at 2.428 g/cm³", "nominal_atomic_percent": {"B": 59.0, "H": 27.0, "N": 14.0}, "how_its_cells_were_made": "Learned potentials (NEPs) cooled 6 melts of about 122 atoms (starting temperature 3000 to 3700 K) at 6.6 to 120 K/ps, at the stated density. Of several coolings of each, the amorphous one of lowest energy was annealed by the learned potential PET-MAD. The amorphous ones were 6 from NEP89. VASP, in r²SCAN+rVV10 without spin, then relaxed each glass's atoms at 0 K. Springs hindered gas molecules from forming while it was hot. The density is an input. So fast a quench leaves far more dangling bonds than a real film has, and the composition may really crystallise or unmix.", "caution": "Some of these results are doubtful; see the notes after them.", "cell": "Number 2 of 6. One cell's values scatter about the glass's.", "atoms_in_the_cell": {"B": 72, "H": 33, "N": 17}, "structure": {"method": "A learned potential's quench, last relaxed in r²SCAN+rVV10 by our DFT code.", "cubic_cell_side_angstrom": 8.954, "positions_angstrom": {"B": [[1.81, 1.12, 2.82], [0.73, 0.81, 0.19], [3.22, 7.82, 2.36], [5.99, 5.82, 4.92], [2.27, 2.55, 5.33], [1.61, 5.66, 5.38], [1.66, 2.55, 3.67], [5.77, 4.22, 2.73], [5.72, 2.99, 1.62], [2.43, 3.93, 2.76], [8.38, 2.98, 5.39], [6.85, 1.84, 1.59], [0.48, 1.08, 1.78], [2.86, 4.04, 1.14], [8.32, 4.27, 4.31], [6.52, 7.28, 0.97], [4.57, 5.03, 7.26], [0.36, 5.6, 4.34], [0.86, 2.83, 6.3], [2.86, 8.45, 0.76], [7.57, 3.26, 1.01], [7.11, 4.78, 1.9], [8.57, 5.86, 1.49], [5.88, 2.79, 3.53], [3.7, 5.12, 3.58], [7.2, 1.79, 3.34], [0.7, 1.81, 4.96], [2.13, 4.67, 8.62], [2.28, 8.59, 3.63], [4.31, 3.32, 7.75], [8.31, 5.06, 7.22], [2.11, 1.14, 1.07], [1.19, 7.9, 0.22], [3.04, 4.3, 7.24], [2.85, 3.06, 8.68], [0.59, 8.58, 2.85], [3.94, 1.86, 5.56], [8.42, 3.61, 8.47], [3.35, 3.3, 4.06], [0.95, 6.89, 7.84], [8.78, 8.57, 1.07], [1.83, 7.07, 2.9], [1.94, 5.54, 3.59], [7.54, 6.6, 6.92], [1.93, 4.05, 6.12], [3.27, 0.53, 2.11], [4.56, 6.0, 8.79], [8.79, 2.71, 3.78], [8.57, 4.07, 2.14], [5.27, 4.42, 8.66], [4.3, 4.87, 1.07], [2.0, 1.65, 8.29], [5.07, 7.56, 3.58], [1.22, 3.37, 7.86], [0.24, 2.02, 7.92], [0.52, 5.13, 8.43], [5.8, 1.33, 7.51], [6.83, 4.76, 3.83], [2.28, 6.95, 1.31], [4.38, 3.27, 0.6], [2.23, 7.18, 5.79], [0.22, 4.58, 5.85], [2.98, 5.73, 0.57], [0.81, 4.15, 3.19], [3.17, 5.88, 7.8], [2.88, 0.67, 5.9], [2.66, 8.35, 7.98], [0.6, 7.17, 1.73], [6.6, 0.63, 0.6], [4.47, 8.39, 0.0], [8.35, 2.24, 2.16], [5.8, 8.12, 5.88]], "H": [[6.47, 4.7, 6.54], [7.67, 3.86, 7.44], [7.19, 0.77, 6.03], [7.49, 7.28, 4.92], [4.26, 1.59, 3.47], [8.43, 1.39, 7.3], [0.44, 0.68, 5.15], [6.81, 8.42, 2.81], [7.37, 0.75, 3.89], [6.67, 2.05, 7.92], [4.37, 0.97, 2.15], [0.43, 5.18, 0.75], [4.88, 7.72, 6.55], [5.32, 4.08, 5.58], [3.9, 4.32, 4.67], [4.1, 6.74, 5.16], [6.4, 4.23, 8.55], [2.66, 5.42, 4.71], [0.22, 7.5, 5.91], [7.36, 2.62, 5.87], [8.76, 8.48, 7.14], [5.87, 0.44, 4.17], [6.98, 6.82, 3.08], [5.14, 6.06, 2.39], [6.81, 7.0, 7.75], [4.39, 0.27, 4.94], [7.16, 5.63, 8.92], [8.71, 6.58, 4.05], [4.35, 7.43, 2.43], [4.76, 1.47, 0.29], [8.75, 8.52, 3.72], [7.04, 8.73, 7.35], [5.65, 2.76, 6.28]], "N": [[7.19, 5.95, 0.94], [4.87, 2.3, 6.74], [2.58, 0.64, 7.34], [4.67, 5.18, 2.43], [6.78, 6.98, 5.58], [6.34, 7.52, 2.68], [5.21, 7.24, 0.23], [6.51, 0.29, 6.63], [4.62, 6.36, 4.37], [2.47, 7.08, 7.24], [4.5, 2.33, 4.13], [2.47, 8.42, 5.11], [5.57, 4.92, 6.09], [5.24, 0.67, 8.8], [7.38, 8.42, 0.58], [8.85, 7.5, 6.89], [5.23, 8.68, 4.53]]}}, "density": {"method": "It's an input.", "g_per_cm3": 2.43}, "pressure": {"method": "The static pressure at that density, in r²SCAN+rVV10 by our DFT code.", "known_error": "It was within 1.5 GPa of VASP's in 19 films. It depends on the quench, and isn't a prediction of a deposited film's stress.", "caution": "Some of these results are doubtful; see the notes after them.", "gpa": 20.5, "notes_on_the_results": {"caution": ["At this density the quenched network is strongly compressed, so the values below aren't those of a film that is free of stress."]}}, "thermal_conductivity": {"method": "Calculated by the harmonic theory of Allen and Feldman, in r²SCAN+rVV10 without spin, by our plane-wave PAW DFT code. That relaxed the cell's atoms again at its volume, to 0.003 eV/Å, and found its force constants by perturbation theory, at 500 eV and the k-point (¼, ¼, ¼). They were interpolated to 4×4×4 wavevectors, with the long-ranged forces of the Born charges. A mode's diffusivity sums its couplings to the others by the heat flux, and we gave that sum's delta function a Gaussian's standard deviation of 2.3 meV, which is four spacings of the lower half of the modes. The modes have Bose–Einstein statistics, and the structure is frozen at every temperature. Anharmonicity, the long free paths of sound waves, any electrons' heat and a film's interfaces are left out.", "known_error": "It failed its check, and can read far too low. For 17 films of silicon nitride, silicon and carbon at room temperature, it gave a median 0.7 of the measured value, and 0.4 to 1.0 for eight in ten. It told them apart no better than one constant does. Hydrogenated silicon came out at a third of the measured value, and a bulk diamond-like carbon at under a tenth. Three carbon films read 0.8 to 1.5 at room temperature, and 0.4 to 0.9 at 100 K.", "cautions": ["Some of these results are doubtful; see the notes after them."], "at_300_k_w_per_m_k": 1.49, "along_x_y_and_z_at_300_k_w_per_m_k": [1.4, 1.49, 1.58], "by_temperature_w_per_m_k": {"100 K": 0.426, "150 K": 0.75, "200 K": 1.04, "250 K": 1.29, "300 K": 1.49, "400 K": 1.78, "500 K": 1.96, "600 K": 2.08}, "notes_on_the_results": {"cautions": ["In this cell, halving or doubling the Gaussian changes the value at 300 K by 11%.", "In this cell, halving or doubling the Gaussian changes the value at 100 K by 33%."]}}, "dielectric_response": {"method": "Perturbation theory in r²SCAN+rVV10 by our DFT code, on a shifted 2×2×2 mesh, with the ions' part from the harmonic modes at Γ. One soft mode can dominate that part in a cell.", "known_error": "These weren't checked against measurements, and defect levels in a quenched cell's gap can inflate them. In 16 cells the electronic constant was a median 7% above that of a method in VASP, and the static one 11%.", "electronic_dielectric_constant": 8.11, "static_dielectric_constant": 11.7, "mean_born_charges_e": {"B": 0.41, "H": 0.11, "N": -1.95}}, "notes_on_the_results": {"caution": ["Some or all of this glass's cells have partly unmixed, into domains about as wide as a cell. So the values can depend on the cell's size, and needn't be a uniform glass's."]}, "run_times": ["r²SCAN+rVV10 relaxation, perturbation theory with a field and Allen–Feldman sums in our DFT code (122 atoms): 496 s on 16 vCPUs (AMD EPYC)."]}